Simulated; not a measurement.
{"formula": "Pb2O3", "space_group": "P2_1/c", "property": "relaxed structure and ground state", "method": {"name": "r²SCAN", "program": "ABINIT 10.8.3", "in_general": "The crystal is relaxed with density functional theory in ABINIT, a plane-wave PAW code, using r²SCAN, a meta-GGA functional, with spin. DFT starts from a learned potential's guess (PET-MAD or PET-OMat) where that lies near the starting structure, and from the starting structure too where the guess goes far. A few collinear magnetic orders are tried wherever a moment survives, and the relaxation keeps the starting symmetry unless such an order lowers it. All this is at 0 K, for perfectly ordered crystals, without zero-point energy, spin–orbit coupling, a Hubbard U or long-range dispersion forces. ABINIT's PAW files are the JTH set, which was made with PBE.", "caveats": ["Spin–orbit coupling, which is left out, may narrow or close this gap. In our tests on 186 insulators with lead, pooled over methods from PBE and r²SCAN to hybrids and G₀W₀, it took 0.3 eV off the gap in the median, and up to 1.4.", "With this program's PAW files, the formation energies of some oxides, nitrides and fluorides lay 0.04 to 0.07 eV per atom from another program's in tests."]}, "values": {"volume_Å3_per_atom": 15.7, "density_g_per_cm3": 9.78, "formation_energy_eV_per_atom": -1.07, "band_gap_eV": 1.39, "least_direct_gap_eV": 1.5, "magnetic_order": "none"}, "structure": {"cell": {"a": 7.606, "b": 5.686, "c": 7.888, "beta": 112.97}, "sites": [["Pb", "4e", 0.0878, 0.2457, 0.1164], ["Pb", "4e", 0.3873, 0.7421, 0.8512], ["O", "4e", 0.0643, 0.0683, 0.3587], ["O", "4e", 0.1907, 0.5908, 0.551], ["O", "4e", 0.3684, 0.1275, 0.763]], "relaxed_in": "r²SCAN", "starting_structure": "a calculated one from the Materials Project", "before_relaxation": {"space_group": "P2_1/c", "cell": {"a": 7.601, "b": 5.681, "c": 7.851, "beta": 112.93}, "sites": [["Pb", "4e", 0.0886, 0.2456, 0.1171], ["Pb", "4e", 0.3877, 0.7417, 0.8539], ["O", "4e", 0.0663, 0.0675, 0.3596], ["O", "4e", 0.1906, 0.5912, 0.5504], ["O", "4e", 0.3687, 0.1269, 0.7651]]}}, "notes_on_the_results": {"notes": ["Relaxed Pb₂O₃: space group P2_1/c, 20 atoms in the primitive cell, 15.70 Å³ per atom, 9.78 g/cm³", "Neighbours: Pb1 has 6 O at 2.12 to 2.24 Å [PbO₆ octahedron, angles 80 to 97°]. Pb2 has 6 O at 2.29 to 3.04 Å [1 more O at 3.36 Å]. O1 has 3 Pb (1 at 2.22, 1 at 2.23 and 1 at 2.24 Å). O2 has 4 Pb (2 at 2.20, 1 at 2.41 and 1 at 2.73 Å). O3 has 4 Pb (3 at 2.12 to 2.45 and 1 at 2.98 Å). The shortest Pb–Pb distance is 3.32 Å.", "Formation energy: −1.070 eV per atom, from fcc Pb (space group Fm-3m) and O₂ molecules.", "Magnetism: no moments survive from a start with parallel spins.", "Band gap (r²SCAN): 1.39 eV, indirect, from a point near k = (0.06, 0.19, −0.06) to the zone-boundary point k = (0.5, 0, 0). The least direct gap is 1.50 eV, at the zone-boundary point k = (0.5, 0, 0). Spin–orbit coupling, which is left out, may narrow or close this gap. In our tests on 186 insulators with lead, pooled over methods from PBE and r²SCAN to hybrids and G₀W₀, it took 0.3 eV off the gap in the median, and up to 1.4. Here k is in the reciprocal axes of the conventional cell."]}, "run_times": {"this_calculation": ["ABINIT, r²SCAN single point, 2 runs (20 atoms): 7.7 min (24 k-points, spin-polarised, light settings) and 10 min (72 k-points) on 16 vCPUs (AMD EPYC).", "The learned potential PET-OMat, finite-difference Hessian to precondition DFT's relaxation (20 atoms): 15 s on 4 vCPUs (Intel Xeon).", "ABINIT, r²SCAN relaxation (20 atoms, 24 k-points, 3 steps): 12 min on 16 vCPUs (AMD EPYC).", "ABINIT, r²SCAN single point with band energies (20 atoms, 36 k-points, bands at 126 k-points): 13 min on 16 vCPUs (AMD EPYC).", "Together these used 11 vCPU-hours."]}}